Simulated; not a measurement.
{"formula": "GaAlP2", "space_group": "R3m", "property": "piezoelectric response", "method": {"name": "r²SCAN, from the Berry phases and stresses of strained cells, the Born charges and the vibrations at Γ, at 0 K", "program": "dft", "known_error": "In our tests of r²SCAN on three crystals like wurtzite, d₃₃ was 2 to 20% from the measured one, and a soft crystal's coefficients, or those whose electrons' and atoms' parts largely cancel, can be much further off."}, "notes": ["The coefficients are the independent ones of one domain, in Voigt's notation, with x along a and y in the plane of a and b. e is for a held strain, and d for a free crystal.", "The remaining notes are on the crystal's structure and ground state.", "The gap in r²SCAN is typically 20 to 30% too narrow, by our tests."], "caution": "Some of these results are doubtful; see the notes after them.", "values": {"largest_longitudinal_e_C_per_m2": 0.08, "largest_longitudinal_d_pC_per_N": 0.6, "largest_shear_d_pC_per_N": 1.0, "size_of_hydrostatic_d_pC_per_N": 0.0, "largest_longitudinal_g_mV_m_per_N": 6.4, "largest_thickness_coupling_k2_percent": 0.0, "largest_shear_thickness_coupling_k2_percent": 0.1, "largest_clamped_film_e31f_C_per_m2": 0.07, "largest_harvesting_figure_GPa": 0.1, "e_C_per_m2": {"e15": 0.05, "e22": 0.06, "e31": 0.04, "e33": -0.07}, "d_pC_per_N": {"d15": 0.7, "d22": 0.4, "d31": 0.2, "d33": -0.5}, "elastic_constants_GPa": {"C11": 172, "C12": 53.3, "C13": 42.7, "C33": 182, "C44": 47.9, "C14": -14.8}}, "structure": {"cell": {"a": 3.866, "c": 18.937}, "sites": [["Ga", "3a", 0, 0, 0], ["Al", "3a", 0, 0, 0.4997], ["P", "3a", 0, 0, 0.125], ["P", "3a", 0, 0, 0.6249]], "relaxed_in": "r²SCAN", "starting_structure": "a guess, made by putting other elements into another crystal's structure, and relaxing or resizing it with learned potentials"}, "ground_state": {"method": "r²SCAN", "program": "dft", "energy_above_hull_meV_per_atom": 3, "magnetic_order": "none"}, "notes_on_the_results": {"notes": ["The longitudinal e is largest in size along (x, y, z) = (0.00, 0.94, 0.35), at +0.08 C/m². Of that, +0.84 comes from the electrons with the atoms held, and −0.76 from the atoms' shifts, to which the vibration at 442 cm⁻¹ (53% Al and 47% P, by kinetic energy) gives −0.38.", "A plate's most nearly longitudinal thickness vibration has a coupling k² of under 0.1%, however the plate is cut. A shear thickness vibration's k² is up to 0.1%, with the normal along a.", "In a film that its substrate holds in the plane, the transverse coefficient e₃₁,f, which is the charge on its faces for a stretch in the plane, is up to 0.07 C/m² in size, with the film's normal along (x, y, z) = (0.00, −0.81, 0.58). The harvesting figure e₃₁,f²/ε is up to 0.1 GPa, with the normal along (x, y, z) = (0.00, −0.81, 0.58), where the film's relative permittivity is 10.5.", "In size, the largest longitudinal d is 0.6 pC/N, along (x, y, z) = (0.00, 0.93, 0.37). The largest voltage coefficient g of a plate with electrodes on its faces, which is d over the free crystal's permittivity, both along its normal, is 6.4 mV m/N, along (x, y, z) = (0.00, 0.93, 0.37). The largest shear coefficient of any cut is 1.0 pC/N in size, with the field along a, and the shear in a plane that contains the field. The hydrostatic coefficient, which is the polarisation that an equal pressure on all sides gives, is 0.0 pC/N in size. For a field along the polar axis, in whichever sense gives the larger result, the least of the three principal strain coefficients is −0.2 pC/N. That is no further from zero than its error of 0.8 pC/N, so its sign isn't settled.", "No total e here reaches 0.1 C/m², and two programs' values can differ by 0.02 C/m², so e and the figures that follow from it are rough."]}, "run_times": {"this_property": ["r²SCAN DFPT Γ-point phonons, permittivity and Born charges with their ground state (4 atoms, 196 k-points, 1,344-point k-mesh for the field's response in a reduced basis): 2.2 min on 4 vCPUs (AMD EPYC).", "r²SCAN single point with Berry-phase polarisation, 5 runs (4 atoms, 7×7×7 k-mesh): 4 to 7 s each on 4 vCPUs (AMD EPYC), summing to 32 s.", "Together these used 11 vCPU-minutes."]}}